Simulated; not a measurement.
{"formula": "Co2Si", "space_group": "Pnma", "property": "a structure, formation energy and energy above competing phases from up to four learned potentials", "method": {"name": "a look by learned potentials, starting from the crystal as relaxed in r²SCAN", "program": "UPET 0.3.1; MACE 0.3.16; ASE 3.30", "run_in": "the learned potential PET-OMATPES", "as_run": ["Learned potentials relaxed the crystal again, with its symmetry kept, so the structure and all values here come from their relaxations and not from DFT's. They give no moments and no gap. This is PET-OMATPES's structure."], "in_general": "Up to four learned potentials, and not DFT, relax the crystal, its elements and its likeliest competing phases: PET-MAD 1.6 and PET-OMATPES, which learned r²SCAN, and PET-OMat and MACE-MPA-0, which learned PBE. The first that suits it gives the values. None has dispersion or tells magnetic orders apart. For nine in ten dense, nonmagnetic crystals, volume was within 1% of r²SCAN's, and energy above competing phases within 25 meV per atom. ASE relaxes each structure, and our own scripts compare their energies. A gas is taken as a solid, with a fixed correction to r²SCAN's gas in the potentials that learned that functional.", "caveats": ["In our tests against r²SCAN, PET-OMATPES's formation energies were typically 0.1 eV too low for each Co (with a scatter of 0.1)."]}, "notes": ["potential | learned from | space group | volume (Å³ per atom) | formation energy (eV per atom) | height above the lowest mixture (meV per atom) | height above the formula's lowest other listed structure (meV per atom)", "In our tests against r²SCAN, PET-OMATPES's formation energies were typically 0.1 eV too low for each Co (with a scatter of 0.1).", "Fixed settings of the potentials' relaxations of a crystal and its competing phases, unless a run says otherwise: BFGS moves the atoms and the cell together, in steps of up to 0.15 Å, until the forces are under 0.003 eV/Å or ten energies in a row lie within 0.04 meV per atom. It stops after 300 steps, or fewer in a cell of over 20 atoms, and has then settled only if its energy moved by under 2 meV per atom in the last fifth of those steps."], "structure": {"cell": {"a": 4.853, "b": 3.705, "c": 6.966}, "sites": [["Co", "4c", 0.0353, 0.25, 0.2211], ["Co", "4c", 0.1726, 0.25, 0.5633], ["Si", "4c", 0.201, 0.25, 0.8961]], "relaxed_in": "r²SCAN", "starting_structure": "a measured one from the Crystallography Open Database"}, "values": {"volume_in_a_learned_potential_at_its_own_relaxed_structure_in_Å³_per_atom": 10.44, "formation_energy_in_a_learned_potential_at_its_own_relaxed_structures_in_eV_per_atom": -0.339, "energy_above_competing_phases_in_a_learned_potential_at_its_own_relaxed_structures_in_meV_per_atom": -3}, "notes_on_the_results": {"notes": ["Learned potentials relaxed the crystal again, with its symmetry kept, so the structure and all values here come from their relaxations and not from DFT's. They give no moments and no gap. This is PET-OMATPES's structure.", "Relaxed Co₂Si: space group Pnma, 12 atoms in the primitive cell, 10.44 Å³ per atom, 7.74 g/cm³", "{\"group\": \"Pnma\", \"cell\": {\"a\": 4.849, \"b\": 3.708, \"c\": 6.969}, \"sites\": [[\"Co\", \"4c\", 0.0361, 0.25, 0.2212], [\"Co\", \"4c\", 0.1734, 0.25, 0.5631], [\"Si\", \"4c\", 0.2009, 0.25, 0.8955]]}", "Neighbours: Co1 has 5 Si (2 at 2.33, 1 at 2.41 and 2 at 2.56 Å) and 8 Co at 2.46 to 2.65 Å. Co2 has 5 Si at 2.27 to 2.57 Å and 8 Co at 2.47 to 2.65 Å. Si has 10 Co at 2.27 to 2.57 Å. The shortest Si–Si distance is 3.06 Å.", "PET-OMATPES | r²SCAN | Pnma | 10.44 | −0.339 | −3 | −24", "PET-OMat | PBE | Pnma | 10.65 | −0.460 | −29 | −90", "MACE-MPA-0 | PBE | Pnma | 10.62 | −0.461 | −21 | −66", "Each potential's energies are on its own scale. It relaxed the elements too, and the listed phases that were likeliest to compete: 9 compounds of other formulas and one other structure of this formula. In PET-OMATPES the energy above these competing phases is −3 meV per atom, which is the height above the mixture.", "PET-MAD is left out, since it learned from calculations without spin. Given the above, the following numbers count as no result, and can be far off. PET-MAD gave a volume of 10.24 Å³ per atom, a formation energy of −0.636 eV per atom, a height of −38 meV per atom above the lowest mixture and a height of −103 meV per atom above the formula's lowest other listed structure.", "In PET-OMATPES, the lowest mixture is 67% Co₃Si (structure by analogy, space group Fm-3m) and 33% CoSi (from the Materials Project, space group P2_13), by atoms. In PET-OMat, it is 67% Co₅Si₃ (structure by analogy, space group Pbam) and 33% Co₃Si (from OQMD, space group Cmcm), by atoms. In MACE-MPA-0 and PET-MAD, it is 89% Co₅Si₃ (structure by analogy, space group Pbam) and 11% elemental Co (space group P6_3/mmc), by atoms. In PET-OMATPES, PET-OMat and MACE-MPA-0, the formula's lowest other listed structure is Co₂Si (structure by analogy, space group P-3m1). In PET-MAD, it is Co₂Si (structure by analogy, space group P6_3/mmc, relaxed from P-3m1).", "Relaxing the crystal took 12 steps in PET-OMATPES (from PET-OMat's result), 11 steps in PET-OMat and 12 steps in MACE-MPA-0."]}, "run_times": {"this_calculation": ["The learned potentials MACE-MPA-0, PET-MAD, PET-OMat and PET-OMATPES, relaxation in each, 15 runs: from 15 s (2 atoms) to 49 s (43 atoms) on 4 vCPUs (AMD EPYC), summing to 7.3 min."]}}